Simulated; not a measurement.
{"what": "the Si 2p and O 1s XPS lines at a defect", "defect": "a dangling bond on Si, backed by two Si and one Ge (a centre of the Pb family)", "place": "0.9 Å into the Si₀.₅Ge₀.₅ from interface 1, strained Si₀.₅Ge₀.₅(001) under SiO₂", "stack": "SiO₂ on strained Si₀.₅Ge₀.₅(001)", "series": ["XPS lines: the dangling bond left at site 106 in a stack of SiO₂ on Si(001) (model 3), and in stacks of the same bonding, by the channel's share of Ge", "XPS lines: the dangling bonds of one stack, in a stack of SiO₂ on strained Si₀.₅Ge₀.₅(001)"], "model": "The clean cell has 208 atoms and is 10.9 × 10.9 Å in the plane. It repeats 18 Å of Si₀.₅Ge₀.₅ and 12 Å of amorphous SiO₂, with no vacuum. In the plane the Si₀.₅Ge₀.₅ has r²SCAN's lattice constant of Si (a = 5.444 Å). The alloy is ordered, but its atoms that bond to the film's anions are all Si, and so are those that bear H. Its band edges are those of a 16-atom cell, which in r²SCAN lay within 0.06 eV (about 10% of the gap) of the mean of six random 64-atom ones. The film is one small, fully bonded network of about 2.2 g/cm³, which stands in for the glass. The channel's atoms with one, two and three bonds to O number 2, 5 and 2 at interface 1, and 2, 5 and 0 at interface 2. The cell has the bonds of a model of SiO₂ on Si(001). That is one of 48 networks that were annealed by switching bonds under a model of springs, with six H atoms on chosen sorts of site. The learned potential PET-MAD relaxed the lowest, and r²SCAN chose among eight for a low energy, a clean gap, a small field in the channel and a usual density. The cell was aged until 47 anneals and pushes with PET-MAD proposed nothing that r²SCAN put 0.01 eV lower. r²SCAN then relaxed its atoms and its period. A real interface has many local structures, and this is only one. The disorder of so small a cell leaves a built-in field of about 0.5 V/nm in the film, in HSE06, which shifts its levels with depth.", "method": "XPS binding energies by ΔSCF in VASP 6.6.1, with plane waves to 420 eV and PAW potentials, in the screened hybrid HSE06, the meta-GGA r²SCAN and the GGA PBEsol, each self-consistent. A binding energy is the total energy with one core electron taken from one atom, less the ground state's, with the atoms held. The valence electrons relax about the hole. The hole is spherical and has no spin, and the other core electrons are frozen, so there are no multiplets, spin–orbit splittings, satellites or widths. The structures were relaxed beforehand in our DFT code's HSE06. The runs have the one k-point (¼, ¼, ¼). The electron leaves the cell, and the hole's periodic images are removed by this study's own solution of Komsa and Pasquarello's model, with the layers' calculated optical permittivities. That leaves a lone hole at its nearest interface, with the thick layer on each side going on for ever, and with any layer of under 8.5 Å between them as it is. No layer has free carriers. The defect has the lowest form that a search found near its site, from starts that were built by rule or proposed by learned potentials. It's named as it was built, and its bonds show what it became. Only a few of the added and near atoms have a hole. Most near ones were picked for a bond to an added atom or for the largest change of their potential in our DFT code, so they aren't typical. Each charge has the spin that a search for lower electronic states found in our DFT code, and keeps it with the hole. Of the charges that stayed at the defect, those given are up to three that HSE06 has lowest as the Fermi level crosses the gap of Si₀.₅Ge₀.₅, with the one at its top, and the neutral one of a bare O vacancy. None under −4 was tried, and those over +4 only for some impurities and added protons. The defect's own images are removed by that model too, with static permittivities, and its cell is lined up with the clean stack at the far atoms. The PAW files are Ge_d_GW, H, O and Si_GW. VASP's warning from BRMIX comes once, as a charged cell's run starts from neutral atoms' densities, and is harmless there. Where mixing didn't settle, a run went on by direct minimisation, and any error from FEXCP is that first try's.", "known_errors": "Against measurements, this study's HSE06 values (r²SCAN's at metals) were off on average by 0.32 eV (28.4%) in 55 shifts of atoms at interfaces or defects (with the right sign in 50 of the 51 of 0.3 eV or more), 0.33 eV (12.1%) in 16 shifts between layers (with the right sign in 16 of the 16 of 0.3 eV or more) and 0.42 eV (42% of a typical shift of 1 eV) in 38 lines counted from another element's or from a metal's Fermi level. Our marks are 25% with nine right signs in ten for each of the first two groups, and 0.5 eV for the third. By those, the first misses. Without GeO₂'s values, whose miss led us to change Ge's PAW file, the first group was 0.29 eV (26.6%) off, and the first misses. 49 more measured values have no calculated one. A measured peak's assignment to a bonding is itself often inferred, and some were measured on another shell, as Ga's and Ge's 3d. Of the shifts in the first two groups, Si's 36 were 0.20 eV (10.8%) off; O's 12 were 0.50 eV (32.1%) off. As a test of the frozen core, HSE06's shifts between gas molecules were set against all-electron ΔSCF in PySCF: Si 2p was, on average over 5 shifts, 0.26 eV (12%) too large; O 1s was, on average over 15 shifts, 0.02 eV (1%) off. In r²SCAN, a cell of twice the area moved six shifts in three clean stacks by up to 0.04 eV (4% of a shift of 1 eV), and a 4 × 4 mesh of k-points by up to 0.01. A shift between two layers includes this model's interface dipole. Its error can only be judged from the band offsets, which have the functional's own error too. In our DFT code's HSE06 its barrier for electrons from Si₀.₅Ge₀.₅ into amorphous SiO₂, as a mean over its interfaces, is 0.70 eV (23%) under one laboratory's measurement. Over this study's defects the size checks average 0.02, 0.03 and 0.07 eV at charges 0, ±1 and ±2 (about 9, 3 and 6% of the initial-state changes), though far-reaching forms have none. At ±3 and ±4, where few have one, the correction for the defect's images averages 0.4 eV (25%). No higher charge has one, so those are the least sure. ", "notes": ["An unpaired electron splits the lines of the atoms that it lies on, and the values are of the mean.", "No value is given where it wasn't run, as r²SCAN's hole had drawn electrons into an empty level. That is so in HSE06 for Si100 in charge 0.", "No value is given where the hole pulls an empty level under the filled ones, and draws electrons into it, which sudden photoemission need not do. That is so in r²SCAN and PBEsol for Si100 in charge 0.", "No value is given where the far atoms' levels don't move as a lone hole would move them, so that its images can't be removed. That is so in PBEsol for O174 in charge 0."], "conventions": "A shift is positive where the binding energy is higher, and counts from a layer's mean line in the clean stack: Si 2p from that of the Si₀.₅Ge₀.₅ and O 1s from that of the amorphous SiO₂. A mean line is that of the layer's regular inner atoms, with their mean initial state and the mean screening of up to three of them. A shift's initial-state part is that of the core's Kohn–Sham level in the ground state, and its final-state part is the rest, which comes from how the hole is screened. Each binding energy is calculated as a difference from the same line in a gas, and put on an absolute scale by the measured Si 2p at 107.3 eV in SiH₄ (as given in Ozaki, arXiv:1607.05544, 2016) and O 1s at 539.9 eV in H₂O (as given in Huang, J. Chem. Theory Comput., 20, 7990, 2024). A shift uses no measured value. The valence edge of Si₀.₅Ge₀.₅ is its bulk's, at the layer's middle in the clean stack, in each functional's own bands, and a crystal's includes spin–orbit coupling. Its distance from this cell's last filled level is our DFT code's, with r²SCAN's for PBEsol. A measurement from the Fermi level is higher by that level's height over the edge. An IAO charge is an atom's charge in our DFT code's intrinsic atomic orbitals, in HSE06, without the hole. Atoms keep their numbers in the clean stack. A depth counts from the plane that divides two layers, which an interface's own atoms can lie on either side of. Both interfaces are strained Si₀.₅Ge₀.₅(001) under SiO₂. Added atoms follow the last. A change is an atom's binding energy with the defect, less its own in the clean stack. Places in Å count from the defect's centre, with z across the layers. A size check is what a cell of twice the area, relaxed again, would add to a line's initial-state part, going by the potential at that atom in our DFT code's HSE06. The values don't include it.", "mean_lines_of_the_clean_stack": [{"line": "Si 2p", "layer": "Si₀.₅Ge₀.₅", "inner_atoms": 36, "of_which_a_hole_counts_in_the_mean": 1, "shift_eV": "the zero", "Si 2p binding energy from the valence edge of Si₀.₅Ge₀.₅, eV": {"HSE06": 99.67, "r²SCAN": 99.78, "PBEsol": 100.07}, "standard_deviation_of_their_initial_state_shifts_in_PBEsol_eV": 0.07, "slope_of_the_layer's_initial_state_shifts_along_z_in_PBEsol_eV_per_nm": -0.03, "part of the line that is screening by the other layers, in the continuum model, eV": 0.02}, {"line": "Si 2p", "layer": "amorphous SiO₂", "inner_atoms": 17, "of_which_a_hole_counts_in_the_mean": 3, "shift_eV": {"HSE06": 4.2, "r²SCAN": 4.3, "PBEsol": 3.9}, "Si 2p binding energy from the valence edge of Si₀.₅Ge₀.₅, eV": {"HSE06": 103.86, "r²SCAN": 104.08, "PBEsol": 103.98}, "standard_deviation_of_their_initial_state_shifts_in_PBEsol_eV": 0.23, "slope_of_the_layer's_initial_state_shifts_along_z_in_PBEsol_eV_per_nm": 0.69, "part of the line that is screening by the other layers, in the continuum model, eV": -0.24}, {"line": "O 1s", "layer": "amorphous SiO₂", "inner_atoms": 28, "of_which_a_hole_counts_in_the_mean": 3, "shift_eV": "the zero", "O 1s binding energy from the valence edge of Si₀.₅Ge₀.₅, eV": {"HSE06": 532.85, "r²SCAN": 533.13, "PBEsol": 533.27}, "standard_deviation_of_their_initial_state_shifts_in_PBEsol_eV": 0.15, "slope_of_the_layer's_initial_state_shifts_along_z_in_PBEsol_eV_per_nm": 0.69, "part of the line that is screening by the other layers, in the continuum model, eV": -0.24}], "the_same_atoms_in_the_clean_stack": [{"atom": "Si100", "place": "0.9 Å into the Si₀.₅Ge₀.₅ from interface 1", "bonds_angstrom": {"H106": 1.488, "Si105": 2.301, "Si92": 2.318, "Ge93": 2.396}, "iao_charge": 0.06, "Si 2p shift, eV": {"HSE06": -0.01, "r²SCAN": 0.01, "PBEsol": -0.05}, "parts_of_PBEsol's_shift_eV": {"initial_state": -0.37, "final_state": 0.32}}, {"atom": "O174", "place": "1.5 Å into the amorphous SiO₂ from interface 1", "bonds_angstrom": {"Si135": 1.623, "Si105": 1.652}, "bond_angles_degrees": [132], "iao_charge": -0.91, "O 1s shift, eV": {"HSE06": -0.84, "r²SCAN": -0.85, "PBEsol": -0.86}, "parts_of_PBEsol's_shift_eV": {"initial_state": -0.01, "final_state": -0.85}}], "with_the_defect": [{"charge": "0", "net_spin_moment_mu_B": 1, "hirshfeld_spins_in_dft's_HSE06": {"Si100": 0.56}, "Fermi levels at which our DFT code's HSE06 has it lowest of the charges that stayed at the defect, in eV over the valence edge of Si₀.₅Ge₀.₅ where that layer comes nearest, in a gap of 0.74 eV": [0.0, 0.3], "place": "0.9 Å into the Si₀.₅Ge₀.₅ from interface 1", "atoms_with_a_hole": [{"atom": "Si100", "which": "0.0 Å from the defect's centre", "place": "0.9 Å into the Si₀.₅Ge₀.₅ from interface 1", "bonds_angstrom": {"Si105": 2.295, "Si92": 2.303, "Ge93": 2.381}, "bond_angles_degrees": [100, 113, 115], "iao_charge": -0.06, "size_check_eV": 0.02}, {"atom": "O174", "which": "3.1 Å from the defect's centre", "place": "1.5 Å into the amorphous SiO₂ from interface 1", "bonds_angstrom": {"Si135": 1.624, "Si105": 1.649}, "bond_angles_degrees": [132], "iao_charge": -0.91, "O 1s shift, eV": {"HSE06": -0.87, "r²SCAN": -0.92}, "change_eV": {"HSE06": -0.03, "r²SCAN": -0.07}, "size_check_eV": 0.01}], "near_atoms_angstrom": {"Si100": [0.0, 0.0, 0.0], "Si105": [1.33, -1.02, 1.57], "Si92": [-1.17, -1.43, -1.37], "Ge93": [1.63, 1.29, -1.16], "O174": [1.96, 0.26, 2.4], "O200": [0.76, -2.04, 2.72], "O107": [-2.89, 2.13, -0.72], "Ge82": [0.19, 2.69, -2.52], "Si99": [-2.15, -3.02, 0.05], "Si83": [-2.52, -0.16, -2.78], "Ge103": [2.94, -2.41, 0.44], "Ge84": [0.29, -2.75, -2.73], "Si87": [2.93, -0.05, -2.68], "O190": [-2.88, -2.4, 1.36], "O208": [-0.91, -3.97, 0.56], "Si101": [3.34, 2.46, 0.07], "O108": [-1.69, 3.94, 0.36]}, "PBEsol's initial-state changes of the near atoms' lines, with no hole, eV": {"Si100 2p": 0.02, "Si105 2p": 0.02, "Si92 2p": -0.02, "Ge93 2p": -0.03, "O174 1s": -0.03, "O200 1s": -0.01, "O107 1s": 0.0, "Ge82 2p": -0.01, "Si99 2p": -0.02, "Si83 2p": -0.01, "Ge103 2p": 0.02, "Ge84 2p": -0.02, "Si87 2p": -0.01, "O190 1s": -0.03, "O208 1s": -0.03, "Si101 2p": -0.02, "O108 1s": -0.02}}, {"charge": "−1", "net_spin_moment_mu_B": 0, "Fermi levels at which our DFT code's HSE06 has it lowest of the charges that stayed at the defect, in eV over the valence edge of Si₀.₅Ge₀.₅ where that layer comes nearest, in a gap of 0.74 eV": [0.3, 0.74], "place": "0.7 Å into the Si₀.₅Ge₀.₅ from interface 1", "atoms_with_a_hole": [{"atom": "Si100", "which": "0.0 Å from the defect's centre", "place": "0.7 Å into the Si₀.₅Ge₀.₅ from interface 1", "bonds_angstrom": {"Si105": 2.309, "Si92": 2.338, "Ge93": 2.435}, "bond_angles_degrees": [90, 100, 102], "iao_charge": -0.28, "Si 2p shift, eV": {"HSE06": -1.45, "r²SCAN": -1.41, "PBEsol": -1.25}, "parts_of_PBEsol's_shift_eV": {"initial_state": -1.34, "final_state": 0.09}, "change_eV": {"HSE06": -1.44, "r²SCAN": -1.42, "PBEsol": -1.2}, "parts_of_PBEsol's_change_eV": {"initial_state": -0.97, "final_state": -0.23}, "size_check_eV": -0.01}, {"atom": "O174", "which": "3.1 Å from the defect's centre", "place": "1.5 Å into the amorphous SiO₂ from interface 1", "bonds_angstrom": {"Si135": 1.613, "Si105": 1.674}, "bond_angles_degrees": [131], "iao_charge": -0.92, "O 1s shift, eV": {"HSE06": -1.51, "r²SCAN": -1.5, "PBEsol": -1.41}, "parts_of_PBEsol's_shift_eV": {"initial_state": -0.52, "final_state": -0.89}, "change_eV": {"HSE06": -0.67, "r²SCAN": -0.65, "PBEsol": -0.56}, "parts_of_PBEsol's_change_eV": {"initial_state": -0.51, "final_state": -0.05}, "size_check_eV": -0.02}], "near_atoms_angstrom": {"Si100": [0.0, 0.0, 0.0], "Si105": [1.52, -1.22, 1.24], "Si92": [-0.8, -1.59, -1.51], "Ge93": [1.83, 0.95, -1.3], "O174": [2.25, -0.01, 2.14], "O200": [1.02, -2.28, 2.43], "O107": [-2.69, 1.98, -1.03], "Ge82": [0.48, 2.4, -2.71], "Si83": [-2.21, -0.42, -2.97], "Si99": [-1.85, -3.23, -0.21], "O190": [-2.61, -2.66, 1.12], "O108": [-1.44, 3.72, 0.12], "Ge103": [3.18, -2.62, 0.2], "Si89": [-3.66, 0.87, -1.73], "Si135": [1.94, 0.56, 3.62], "Si101": [3.58, 2.19, -0.18], "Ge84": [0.54, -2.98, -2.92]}, "PBEsol's initial-state changes of the near atoms' lines, with no hole, eV": {"Si100 2p": -0.97, "Si105 2p": -0.56, "Si92 2p": -0.47, "Ge93 2p": -0.47, "O174 1s": -0.51, "O200 1s": -0.5, "O107 1s": -0.32, "Ge82 2p": -0.33, "Si83 2p": -0.33, "Si99 2p": -0.34, "O190 1s": -0.34, "O108 1s": -0.3, "Ge103 2p": -0.35, "Si89 2p": -0.26, "Si135 2p": -0.38, "Si101 2p": -0.32, "Ge84 2p": -0.35}}], "agreement_of_the_functionals_on_the_changes": {"margin": 0.1, "all methods": {"on_each_atom's_sign": {"agree": 2, "disagree": 0, "too_close_to_tell": 1}, "on_each_pair's_order": {"agree": 3, "disagree": 0}}, "r²SCAN against HSE06": {"on_each_atom's_sign": {"agree": 2, "disagree": 0, "too_close_to_tell": 1}, "on_each_pair's_order": {"agree": 3, "disagree": 0}, "mean_difference": 0.0, "mean_absolute_difference_as_percent_of_the_mean_size": 3.7, "mean_absolute_difference_in_changes_between_atoms_as_percent_of_their_mean_size": 4.3}, "PBEsol against HSE06": {"on_each_atom's_sign": {"agree": 2, "disagree": 0}, "on_each_pair's_order": {"agree": 1, "disagree": 0}, "mean_difference": 0.175, "mean_absolute_difference_as_percent_of_the_mean_size": 16.6, "mean_absolute_difference_in_changes_between_atoms_as_percent_of_their_mean_size": 16.9}}, "median minutes for one hole on 32 CPUs, with each functional starting from the last one's orbitals": {"PBEsol": 4.8, "r²SCAN": 5.4, "HSE06": 26.9}, "run_times": ["single points of the ground state in VASP, in PBEsol, then r²SCAN, then HSE06, 3 runs (207 to 208 atoms): 1,834 to 5,110 s each on 32 vCPUs (AMD EPYC, Intel Xeon).", "single points with a core hole in VASP, in PBEsol, then r²SCAN, then HSE06, 12 runs (207 to 208 atoms): 1,587 to 4,070 s each on 32 vCPUs (AMD EPYC, Intel Xeon).", "single points with a core hole in VASP, in PBEsol, then r²SCAN (207 atoms): 1,648 s on 32 vCPUs (AMD EPYC)."]}